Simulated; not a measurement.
{"formula": "Na2TiSi4O11·2H2O", "space_group": "P2_1/c", "property": "electric field gradients and quadrupole couplings", "method": {"name": "r²SCAN", "program": "dft", "known_error": "In our tests on 74 crystals, 83 quadrupole couplings of various elements lay typically 10% from the measured ones, and within 25% four times in five, though small ones can be far off."}, "notes": ["The gradients are for atoms at rest. Vzz is the tensor's principal value of largest size. A coupling is the size of eQVzz/h, for the isotope's tabulated quadrupole moment Q (Stone, IAEA, INDC(NDS)-0833, 2021). A site's number counts its element's sites in the structure's order.", "Our tests had no ²H. Where water or a CH₃, NH₃ or NH₄ group turns, a measured coupling is an average, and can be far smaller.", "The remaining notes are on the crystal's structure and ground state.", "In a wide-gap oxide of Ti, V, Nb, Ta, Mo or W, the gap in r²SCAN is typically 0 to 15% below the measured edge of absorption, by our tests."], "caution": "Some of these results are doubtful; see the notes after them.", "structure": {"cell": {"a": 8.987, "b": 8.716, "c": 7.386, "beta": 113.07}, "sites": [["Na", "4e", 0.1956, 0.1904, 0.7138], ["Ti", "2a", 0, 0, 0], ["H", "4e", 0.3352, 0.1141, 0.1013], ["H", "4e", 0.4808, 0.2077, 0.0894], ["Si", "4e", 0.1604, 0.659, 0.1991], ["Si", "4e", 0.3144, 0.5582, 0.909], ["O", "2d", 0.5, 0, 0.5], ["O", "4e", 0.0226, 0.7224, 0.567], ["O", "4e", 0.1021, 0.5352, 0.318], ["O", "4e", 0.2106, 0.0383, 0.2159], ["O", "4e", 0.2368, 0.5504, 0.0742], ["O", "4e", 0.3143, 0.7396, 0.8501], ["O", "4e", 0.3636, 0.2021, 0.0399]], "relaxed_in": "r²SCAN", "starting_structure": "a measured one from the Crystallography Open Database"}, "values": {"sites": {"Na": {"Vzz_1e21_V_per_m2": 1.2, "asymmetry": 0.48, "Vzz_axis": "at 89° to its shortest bond (to O)", "isotope": "23Na", "quadrupole_coupling_size_MHz": 3.02, "highest_NQR_line_MHz": 1.57}, "Ti": {"Vzz_1e21_V_per_m2": 3.56, "asymmetry": 0.99, "isotope": "49Ti", "quadrupole_coupling_size_MHz": 21.3, "highest_NQR_line_MHz": 4.08}, "H1": {"Vzz_1e21_V_per_m2": 3.63, "asymmetry": 0.12, "isotope": "2H", "quadrupole_coupling_size_MHz": 0.251, "highest_NQR_line_MHz": 0.196}, "H2": {"Vzz_1e21_V_per_m2": 3.73, "asymmetry": 0.13, "isotope": "2H", "quadrupole_coupling_size_MHz": 0.258, "highest_NQR_line_MHz": 0.202}, "Si1": {"Vzz_1e21_V_per_m2": -2.75, "asymmetry": 0.68}, "Si2": {"Vzz_1e21_V_per_m2": -1.96, "asymmetry": 0.45}, "O1": {"Vzz_1e21_V_per_m2": 10.4, "asymmetry": 0.06, "isotope": "17O", "quadrupole_coupling_size_MHz": 6.41, "highest_NQR_line_MHz": 1.92}, "O2": {"Vzz_1e21_V_per_m2": 5.98, "asymmetry": 0.17, "isotope": "17O", "quadrupole_coupling_size_MHz": 3.7, "highest_NQR_line_MHz": 1.1}, "O3": {"Vzz_1e21_V_per_m2": 5.79, "asymmetry": 0.1, "isotope": "17O", "quadrupole_coupling_size_MHz": 3.58, "highest_NQR_line_MHz": 1.07}, "O4": {"Vzz_1e21_V_per_m2": 5.6, "asymmetry": 0.35, "isotope": "17O", "quadrupole_coupling_size_MHz": 3.46, "highest_NQR_line_MHz": 1.02}, "O5": {"Vzz_1e21_V_per_m2": 8.79, "asymmetry": 0.18, "isotope": "17O", "quadrupole_coupling_size_MHz": 5.44, "highest_NQR_line_MHz": 1.62}, "O6": {"Vzz_1e21_V_per_m2": 7.48, "asymmetry": 0.59, "isotope": "17O", "quadrupole_coupling_size_MHz": 4.63, "highest_NQR_line_MHz": 1.31}, "O7": {"Vzz_1e21_V_per_m2": -13.2, "asymmetry": 0.84, "isotope": "17O", "quadrupole_coupling_size_MHz": 8.19, "highest_NQR_line_MHz": 2.22}}}, "ground_state": {"method": "r²SCAN", "program": "dft", "energy_above_hull_meV_per_atom": 0, "magnetic_order": "none"}, "notes_on_the_results": {"notes": ["Where the asymmetry is near 1, Vzz's sign and axis say little."]}, "run_times": {"this_property": ["r²SCAN single point with electric field gradients (48 atoms, 72 k-points): 22 s on 16 vCPUs (Intel Xeon)."]}}